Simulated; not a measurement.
{"formula": "K3O(NO2)", "space_group": "I4cm", "property": "surface energy and band edges", "of": {"face": "(1 0 0)", "termination": "K, with O at 0.58 Å beneath it as cut"}, "method": {"name": "r²SCAN on a slab, with HSE06 for the band edges that are marked so", "program": "dft", "known_error": "In our tests on ten faces, ionisation energies were on average 0.4 eV off in HSE06 and 0.8 in r²SCAN, and up to 1.1 and 1.7 too low (MgO), and seven faces' affinities 0.3 and 0.4 eV off on average, and up to 0.9 and 1.2; the surface energy is untested."}, "notes": ["The cut breaks 16.2 K–O (2.61 to 2.99 Å) bonds per nm², for the two new faces together.", "The slab is bare and stoichiometric. A learned potential (PET-OMat) chose its cut and starting positions, from which r²SCAN relaxed it, with its middle held. A reconstruction may have been missed."], "caution": "The crystal's structure or ground state is in some doubt; see the notes after the results.", "values": {"surface_energy_J_per_m2": 0.3, "ionisation_energy_eV": 1.95, "electron_affinity_eV": 1.63, "ionisation_energy_hse06_eV": 2.41, "electron_affinity_hse06_eV": 1.09, "gap_at_face_eV": 0.32, "tensile_surface_stress_averaged_over_directions_N_per_m": 0.2, "outer_atoms_move_out_from_slab_middle_A": {"K": -0.2}}, "structure": {"cell": {"a": 7.157, "c": 10.37}, "sites": [["K", "4a", 0, 0, 0], ["K", "8c", 0.1868, 0.6868, 0.2603], ["N", "4b", 0.5, 0, 0.0314], ["O", "4a", 0, 0, 0.2462], ["O", "8c", 0.1054, 0.6054, 0.9657]], "relaxed_in": "r²SCAN", "starting_structure": "a measured one from the Crystallography Open Database", "slab": {"atoms": 70, "thickness_A": 17.9, "surface_cell": {"a": 7.16, "b": 10.37, "gamma": 90.0}}}, "ground_state": {"method": "r²SCAN", "program": "dft", "energy_above_hull_meV_per_atom": 22, "magnetic_order": "none"}, "notes_on_the_results": {"notes": ["The remaining notes are on the crystal's structure and ground state.", "In r²SCAN, a gap as narrow as this crystal's is often half the real one, or less."]}, "run_times": {"this_property": ["The learned potential PET-OMat, first guess at the structure, which DFT may not use (14 atoms): 10 s on 4 vCPUs (AMD EPYC).", "The learned potential PET-OMat, screening and relaxations of candidate slabs, 4 runs (at most 128 atoms): from 84 s (1 face) to 6.3 min (12 faces) on 16 vCPUs, summing to 14 min.", "r²SCAN single point, 21 runs: from 16 s (42 atoms, 9 k-points, cell with vacuum) to 7.1 min (112 atoms, 30 k-points, cell with vacuum) on 16 vCPUs, summing to 25 min.", "r²SCAN single point, 5 runs: from 16 s (14 atoms, 135 k-points) to 45 s (42 atoms, 6 k-points, cell with vacuum) on 4 vCPUs (AMD EPYC), summing to 2.2 min.", "r²SCAN relaxation in a fixed cell, 8 runs (cell with vacuum): from 37 s (56 atoms, 16 k-points, 6 steps) to 4.5 min (112 atoms, 6 k-points, 9 steps) on 16 vCPUs, summing to 13 min.", "r²SCAN single point with band energies, 4 runs (cell with vacuum): from 62 s (56 atoms, 16 k-points, bands at 13 k-points) to 4.7 min (112 atoms, 9 k-points, bands at 14 k-points) on 16 vCPUs, summing to 9.8 min.", "r²SCAN single point with band energies (14 atoms, 75 k-points, bands at 1 k-point): 11 s on 4 vCPUs (AMD EPYC).", "HSE06 single point with band energies (14 atoms, 75 k-points, bands at 1 k-point): 16 s on 16 vCPUs (AMD EPYC).", "HSE06 single point, 4 runs (cell with vacuum): from 1.8 min (42 atoms, 6 k-points) to 2.8 min (70 atoms, 4 k-points) on 16 vCPUs, summing to 8.5 min.", "Together these used 19 vCPU-hours.", "These runs were for 6 cuts of its faces together."]}}